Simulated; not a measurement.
{"material": "amorphous SiO₂/largely crystalline HfO₂ with an oxide layer of 50% Gd and 50% Ho", "family": "dipole layers between amorphous silica and largely crystalline hafnia", "design": {"dopant": "Ho", "codopant": "Gd", "share": 50}, "added_cations_1e14_per_cm2": {"Gd": 3.63, "Ho": 3.63}, "method": "Learned potentials made this structure. NEP89 quenched the two films, and PET-MAD relaxed them, and then, with every mass set to 25 u, melted the middle of the stack at 5000 K, held it at 3200 K for 4.5 ps, cooled it to 1400 K in 9 ps and then to 100 K, and relaxed it. r²SCAN in VASP at 420 eV (PAW, Γ point, dipole correction) then relaxed it for up to 12 steps, towards 0.12 eV/Å. Atoms tagged 0 stayed where the potentials put them, and those tagged 2 moved as one body. A threshold shift is the vacuum step of a blank, which is the same stack with a layer of HfO₂, less this stack's. The learned potential is poor for open 4f shells, so it melted Y in place of Gd, and only the DFT relaxation tells the two apart. There Gd is trivalent, with its 4f electrons held in the core, so their levels are left out of the gap. The learned potential is poor for open 4f shells, so it melted Y in place of Ho, and only the DFT relaxation tells the two apart. There Ho is trivalent, with its 4f electrons held in the core, so their levels are left out of the gap. Our DFT code has no PAW file of Eu, Gd or Yb with 4f in the core, so VASP calculated these cells. The undoped ones are our DFT code's.", "check_against_measurements": "This method missed its check: for six elements, differences between mean shifts were 0.32 V off, where 0.25 was allowed and predicting no change gives 0.44. That supports a large change's direction, and not its size. The other quantities are unchecked. Measured with Gd alone, in other stacks: about −0.35 V from a cap of unknown dose, though +0.11 V without the gate's silicon overlayer (Caraveo-Frescas et al., Applied Physics Letters, 2012). No measured shift was compared for Ho.", "limits": "There is no silicon channel, gate metal or fixed charge, and the layer was put at the interface by hand. The potentials have no explicit long-range electrostatics. PET-MAD's energies favour large dipoles more than r²SCAN's do, so it probably exaggerates differences between layers. The slab's free faces can set its gap. The melt's height is fixed by an assumed volume for each oxide, which the added thickness mostly repeats.", "note": "This is one small glass. Its step scatters from glass to glass by 0.6 to 1.2 V, depending on the layer, so only the mean of many is a prediction. A state's shares are of its weight inside VASP's PAW spheres, and another division would give other shares.", "caution": "Some of these results are doubtful; see the notes after them.", "zero_of_the_shifts": "The blank only adds HfO₂ to HfO₂, which should shift nothing, yet its vacuum step lies 0.26 ± 0.05 V from that of the stack with no layer, for an unknown cause. So the zero of these shifts is unsure by about that much, and those from the blank were mostly more negative than the measured ones.", "threshold_shift_of_all_cells_V": {"mean": -0.358, "standard_error": 0.07, "cells": 127, "mean_from_the_stack_with_no_layer": -0.099}, "r2SCAN": {"vacuum_step_hafnia_less_silica_eV": -1.227, "slab_gap_eV": 3.681, "highest_filled_state_shares": {"Si": 0.0, "O": 0.93, "Hf": 0.05, "Ho": 0.0, "Gd": 0.02}, "lowest_empty_state_shares": {"Si": 0.02, "O": 0.22, "Hf": 0.33, "Ho": 0.34, "Gd": 0.09}, "threshold_shift_V": -0.794, "largest_force_left_eV_per_angstrom": 0.079, "dopants": {"Gd": {"effective_coordination_number": 4.49, "oxygen_bond_angstrom": 2.249, "share_of_its_oxygens_on_Si": 0.44, "share_of_its_oxygens_on_Hf": 0.56}, "Ho": {"effective_coordination_number": 5.22, "oxygen_bond_angstrom": 2.227, "share_of_its_oxygens_on_Si": 0.45, "share_of_its_oxygens_on_Hf": 0.6}}, "Si_O_Si_bridges": 42, "oxygens_on_one_Si": 12, "O_O_bonds": 0}, "structure_from_the_learned_potentials": {"cell_angstrom": [10.5, 10.5, 29.0], "elements": "Si O O Si O O Si O O O O O O O O O O O Si Si O Si O O O O Si Si O O Si O O Si Si O Si O Si Si O O O O Si Si O O O O O O O Si Si O O O Si Si Si O O Si O O O Si O O O Si O Hf Hf O Hf O O O Hf O O Hf O O O O O O Hf Hf Hf O O O O Hf O Hf Hf O O Hf Hf O O Hf O Hf Hf O Hf O Hf O Hf O O O O O Hf O O Hf O O O Hf O O O O O O O O O O O Hf O Hf Ho O Gd Ho O O Ho Ho O Gd O O Gd O Gd O O O O O", "tags": "11011001011100100110111101100100010001010000011110010010001101101000101011122212211221222112121122221112122112222112111122112212112121122122111211111111111111111111", "positions_angstrom": [[7.45, 0.432, 11.2], [3.666, 6.766, 9.674], [6.627, 9.704, 5.363], [10.481, 0.585, 11.344], [2.832, 9.025, 13.203], [6.718, 4.893, 7.557], [4.509, 2.993, 8.27], [5.937, 2.827, 8.947], [7.6, 8.615, 7.655], [3.278, 1.704, 12.84], [5.367, 5.714, 11.359], [8.953, 8.187, 9.763], [5.556, 5.339, 5.22], [1.045, 4.351, 5.881], [6.274, 7.668, 9.75], [8.348, 3.036, 8.221], [1.243, 9.675, 5.494], [7.303, 4.417, 10.306], [0.766, 6.208, 11.251], [0.204, 8.68, 6.271], [7.218, 10.129, 9.824], [8.971, 6.891, 13.404], [5.067, 2.852, 11.341], [4.079, 9.95, 9.883], [4.457, 6.346, 7.34], [0.828, 0.408, 12.689], [5.028, 7.014, 10.529], [7.862, 9.688, 6.44], [9.864, 2.401, 6.184], [0.711, 4.812, 10.407], [4.021, 10.445, 8.38], [7.293, 3.114, 5.772], [2.915, 6.08, 5.247], [1.087, 3.257, 9.952], [3.371, 5.82, 8.402], [4.822, 3.277, 6.691], [7.117, 3.914, 8.801], [0.377, 9.993, 10.214], [1.555, 5.878, 6.136], [6.65, 3.337, 11.409], [3.652, 4.265, 8.82], [3.831, 10.454, 5.26], [1.917, 5.953, 7.718], [3.85, 1.557, 8.469], [6.113, 4.17, 6.218], [3.612, 3.084, 12.036], [7.473, 7.374, 12.904], [9.546, 8.324, 13.98], [7.446, 1.995, 10.996], [1.891, 1.73, 6.113], [5.171, 9.845, 7.398], [2.507, 3.094, 10.796], [8.015, 0.734, 6.929], [0.844, 2.901, 6.617], [3.354, 7.558, 12.821], [9.223, 9.119, 5.762], [2.683, 10.059, 7.544], [0.941, 3.118, 8.231], [0.001, 8.614, 9.455], [7.475, 8.628, 9.252], [2.395, 0.167, 6.058], [2.132, 6.537, 12.296], [9.99, 6.387, 12.228], [8.362, 2.306, 6.75], [6.366, 10.421, 12.323], [4.749, 7.971, 5.341], [0.517, 7.113, 5.879], [4.431, 6.442, 5.726], [0.849, 7.409, 10.156], [0.293, 8.938, 7.878], [0.138, 2.07, 10.622], [5.069, 9.499, 5.799], [9.851, 0.384, 20.126], [5.364, 2.02, 19.483], [1.57, 7.308, 17.143], [3.584, 9.08, 21.96], [4.701, 7.331, 22.249], [6.066, 0.328, 23.722], [6.474, 8.656, 15.691], [3.582, 5.585, 21.961], [4.699, 0.33, 22.247], [4.843, 8.952, 18.018], [5.728, 6.067, 18.113], [7.365, 9.074, 23.35], [3.584, 2.082, 21.959], [2.175, 4.384, 19.006], [8.834, 5.577, 21.961], [6.11, 2.074, 21.763], [8.509, 0.324, 23.772], [8.618, 5.8, 14.541], [9.603, 9.165, 19.095], [2.116, 9.078, 23.354], [2.045, 2.894, 17.529], [3.26, 3.832, 23.773], [3.575, 2.002, 18.39], [4.779, 3.931, 19.997], [8.509, 3.823, 23.771], [4.699, 3.833, 22.247], [8.514, 7.326, 23.778], [7.361, 2.073, 23.348], [3.574, 0.191, 17.211], [2.859, 8.812, 16.204], [0.338, 0.34, 15.393], [2.113, 2.08, 23.349], [9.395, 1.397, 16.231], [0.817, 3.831, 23.723], [8.836, 9.074, 21.96], [3.656, 8.999, 19.715], [7.279, 2.222, 19.327], [9.953, 7.326, 22.252], [9.949, 3.825, 22.248], [0.864, 9.069, 21.77], [7.364, 5.575, 23.35], [4.742, 7.225, 20.159], [6.933, 9.947, 17.241], [3.265, 7.333, 23.78], [9.22, 2.182, 19.19], [7.681, 8.564, 18.689], [5.575, 0.843, 17.55], [4.684, 0.206, 20.168], [6.112, 9.072, 21.766], [6.072, 7.326, 23.723], [3.898, 5.593, 19.046], [8.702, 0.27, 17.92], [6.067, 3.829, 23.721], [2.113, 5.581, 23.353], [2.682, 1.492, 16.016], [0.86, 2.074, 21.765], [9.926, 3.946, 20.031], [2.277, 5.182, 14.285], [6.111, 5.576, 21.765], [9.83, 2.723, 14.838], [0.862, 5.574, 21.767], [2.414, 9.993, 18.65], [7.768, 0.402, 15.546], [3.26, 0.332, 23.772], [8.833, 2.073, 21.957], [1.093, 4.135, 13.303], [0.822, 7.325, 23.728], [0.818, 0.33, 23.722], [2.272, 7.084, 19.254], [0.58, 5.571, 19.612], [3.302, 6.026, 17.104], [9.95, 0.325, 22.248], [1.333, 2.04, 14.16], [1.226, 6.784, 15.175], [6.91, 6.797, 19.708], [4.769, 7.468, 16.404], [0.437, 1.901, 17.891], [8.932, 0.141, 11.839], [1.026, 9.105, 14.496], [6.094, 5.659, 13.3], [0.196, 5.823, 17.666], [9.818, 4.596, 15.886], [3.794, 4.256, 13.179], [9.815, 7.25, 20.049], [4.134, 10.41, 11.902], [4.06, 6.765, 14.083], [7.627, 9.451, 13.935], [4.5, 8.031, 11.747], [0.168, 8.662, 17.54], [8.877, 3.129, 17.303], [6.973, 3.847, 12.874], [1.698, 4.009, 15.854]]}, "structure_after_r2SCAN": {"cell_angstrom": [10.5, 10.5, 29.0], "elements": "Si O O Si O O Si O O O O O O O O O O O Si Si O Si O O O O Si Si O O Si O O Si Si O Si O Si Si O O O O Si Si O O O O O O O Si Si O O O Si Si Si O O Si O O O Si O O O Si O Hf Hf O Hf O O O Hf O O Hf O O O O O O Hf Hf Hf O O O O Hf O Hf Hf O O Hf Hf O O Hf O Hf Hf O Hf O Hf O Hf O O O O O Hf O O Hf O O O Hf O O O O O O O O O O O Hf O Hf Ho O Gd Ho O O Ho Ho O Gd O O Gd O Gd O O O O O", "tags": "11011001011100100110111101100100010001010000011110010010001101101000101011122212211221222112121122221112122112222112111122112212112121122122111211111111111111111111", "positions_angstrom": [[7.336, 0.49, 11.119], [3.646, 6.764, 9.673], [6.627, 9.704, 5.363], [10.372, 0.603, 11.277], [2.639, 9.002, 13.092], [6.718, 4.893, 7.557], [4.509, 2.993, 8.27], [5.938, 2.823, 8.942], [7.6, 8.615, 7.655], [3.121, 1.762, 12.84], [5.316, 5.71, 11.377], [8.902, 8.23, 9.774], [5.556, 5.339, 5.22], [1.045, 4.351, 5.881], [6.232, 7.69, 9.754], [8.348, 3.036, 8.221], [1.243, 9.675, 5.494], [7.249, 4.45, 10.301], [0.662, 6.197, 11.179], [0.204, 8.68, 6.271], [7.145, 10.182, 9.741], [8.784, 6.916, 13.192], [4.942, 2.908, 11.326], [4.043, 9.913, 9.866], [4.457, 6.346, 7.34], [0.719, 0.414, 12.624], [4.999, 7.02, 10.544], [7.862, 9.688, 6.44], [9.864, 2.401, 6.184], [0.611, 4.815, 10.331], [4.021, 10.445, 8.38], [7.293, 3.114, 5.772], [2.915, 6.08, 5.247], [1.009, 3.265, 9.924], [3.371, 5.82, 8.402], [4.822, 3.277, 6.691], [7.117, 3.914, 8.801], [0.328, 10.015, 10.174], [1.555, 5.878, 6.136], [6.525, 3.402, 11.404], [3.652, 4.265, 8.82], [3.831, 10.454, 5.26], [1.917, 5.953, 7.718], [3.85, 1.557, 8.469], [6.113, 4.17, 6.218], [3.489, 3.13, 12.035], [7.298, 7.392, 12.67], [9.368, 8.33, 13.786], [7.335, 2.059, 11.004], [1.891, 1.73, 6.113], [5.171, 9.845, 7.398], [2.41, 3.122, 10.778], [8.015, 0.734, 6.929], [0.844, 2.901, 6.617], [3.201, 7.54, 12.744], [9.223, 9.119, 5.762], [2.683, 10.059, 7.544], [0.941, 3.118, 8.231], [-0.049, 8.628, 9.437], [7.424, 8.654, 9.246], [2.395, 0.167, 6.058], [2.003, 6.511, 12.219], [9.84, 6.363, 12.093], [8.362, 2.306, 6.75], [6.224, 10.463, 12.205], [4.749, 7.971, 5.341], [0.517, 7.113, 5.879], [4.431, 6.442, 5.726], [0.792, 7.416, 10.112], [0.293, 8.938, 7.878], [0.043, 2.09, 10.584], [5.069, 9.499, 5.799], [9.462, 0.396, 19.904], [5.017, 2.05, 19.273], [1.217, 7.362, 16.96], [3.187, 9.096, 21.696], [4.304, 7.348, 21.985], [5.67, 0.345, 23.458], [6.159, 8.65, 15.508], [3.186, 5.602, 21.697], [4.302, 0.347, 21.982], [4.499, 9.002, 17.796], [5.351, 6.067, 17.843], [6.968, 9.09, 23.086], [3.187, 2.099, 21.695], [1.809, 4.4, 18.807], [8.438, 5.594, 21.697], [5.714, 2.091, 21.499], [8.112, 0.341, 23.508], [8.324, 5.855, 14.334], [9.202, 9.18, 18.893], [1.719, 9.095, 23.09], [1.679, 2.862, 17.412], [2.863, 3.849, 23.509], [3.22, 1.989, 18.229], [4.413, 3.964, 19.743], [8.112, 3.839, 23.507], [4.302, 3.85, 21.983], [8.117, 7.343, 23.514], [6.964, 2.09, 23.084], [3.244, 0.211, 17.037], [2.517, 8.85, 16.026], [-0.001, 0.314, 15.224], [1.717, 2.097, 23.085], [9.079, 1.388, 16.052], [0.421, 3.847, 23.459], [8.439, 9.09, 21.696], [3.331, 9.013, 19.493], [6.918, 2.3, 19.094], [9.556, 7.342, 21.988], [9.552, 3.842, 21.984], [0.468, 9.086, 21.506], [6.967, 5.592, 23.086], [4.372, 7.223, 19.9], [6.577, 9.97, 17.045], [2.868, 7.349, 23.516], [8.853, 2.197, 18.981], [7.303, 8.558, 18.461], [5.233, 0.882, 17.341], [4.333, 0.222, 19.922], [5.715, 9.089, 21.502], [5.675, 7.343, 23.459], [3.524, 5.614, 18.797], [8.326, 0.283, 17.741], [5.671, 3.846, 23.457], [1.716, 5.598, 23.089], [2.324, 1.49, 15.863], [0.464, 2.091, 21.501], [9.55, 3.974, 19.792], [2.083, 5.205, 14.272], [5.715, 5.592, 21.501], [9.566, 2.689, 14.656], [0.465, 5.591, 21.503], [2.074, 9.993, 18.457], [7.425, 0.429, 15.399], [2.863, 0.348, 23.508], [8.436, 2.09, 21.693], [0.881, 4.194, 13.268], [0.425, 7.342, 23.464], [0.421, 0.347, 23.458], [1.911, 7.086, 19.018], [0.211, 5.586, 19.379], [2.934, 6.058, 16.868], [9.553, 0.341, 21.984], [1.084, 2.071, 14.062], [0.959, 6.812, 14.998], [6.593, 6.719, 19.466], [4.428, 7.508, 16.216], [0.063, 1.871, 17.712], [8.822, 0.178, 11.744], [0.805, 9.149, 14.314], [5.998, 5.703, 13.333], [-0.136, 5.862, 17.45], [9.535, 4.601, 15.66], [3.612, 4.305, 13.171], [9.422, 7.248, 19.811], [3.963, 10.446, 11.883], [3.863, 6.774, 14.042], [7.423, 9.447, 13.804], [4.414, 8.016, 11.75], [-0.209, 8.674, 17.371], [8.55, 3.132, 17.094], [6.808, 3.884, 12.89], [1.429, 3.994, 15.769]]}, "notes_on_the_results": {"known_limit": "Where our DFT code holds a lanthanide's 4f shell in the core, it uses pslibrary's PAW files with an added f projector. That projector was set by agreement with VASP, so a repeat in VASP isn't wholly independent. "}, "run_times": ["melt and quench of 2 cells with the learned potential PET-MAD, 64 runs (164 atoms): 2,110 to 5,670 s each on 4 vCPUs (AMD EPYC, Intel Xeon).", "r²SCAN relaxation in VASP, 128 runs (164 atoms): 1,532 to 10,243 s each on 16 vCPUs (AMD EPYC, Intel Xeon).", "HSE06 single point in VASP, 4 runs (164 atoms): 1,679 to 2,540 s each on 16 vCPUs (AMD EPYC, Intel Xeon)."]}